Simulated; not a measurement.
{"material": "amorphous Si₅₃Al₄₇ oxynitride with 18% N", "family": "silicate glasses and oxynitrides", "design": {"base": "Si", "second": "Al", "second_percent": 47, "third": null, "third_percent": 0, "fourth": null, "fourth_percent": 0, "nitrogen": 18}, "nominal_atomic_percent": {"Al": 17.94, "N": 11.13, "O": 50.69, "Si": 20.23}, "method": "One cell of this glass, which learned potentials quenched from the melt and DFT then relaxed. One cell's values scatter about the glass's. Springs kept the hot anions from pairing. So fast a quench leaves more disorder than a real glass has, and the composition may really crystallise or unmix. VASP then calculated the cells in r²SCAN+rVV10 at one k-point, without spin. A cell counts as relaxed if no force is over 0.15 eV/Å. A learned potential proposes how the ions follow a strain or a field, and directions in which it slides are pinned. That can leave one cell's modulus a fifth too high. The moduli are Voigt's averages, an upper bound. Neighbours are counted within 1.32 times the cation's usual distance to its three nearest anions, and their means are over the cations. The mean bond length averages each kind of bond's median. The formation energy is from the elements' crystals and molecules, whose runs had their own cutoff and k-meshes, with no correction. The electrons' responses are plain r²SCAN's. The spectrum is of independent electrons on a finer mesh, with the empty bands raised by HSE06's shift. Tauc's line is fitted where α is 30,000 to 200,000 per cm, and no gap is given where it ends well below the cells' lowest transitions. The index is at 633 nm, from ε∞ in a finite field, with that spectrum's dispersion.", "check_against_measurements": {"summary": "Against measurements on dense films and bulk glasses of oxides and oxynitrides, this method's mean error, and its root-mean-square error in a change, were: density 1% low and 5% (45 cases); Young's modulus 18% low and 21% (29 cases); index 1% high and 3% (34 cases); dielectric constant κ 3% low and 37% (76 cases); Tauc gap 13% low and 23% (31 cases, and 1 with no value). Over amorphous materials of all sorts, they were 1% high and 2% for 50 bond lengths, and 1% high and 13% for 53 coordination numbers. No formation energy or thermal conductivity was compared.", "properties": {"density": {"bar": "met", "least_change_taken_as_resolved": "12%"}, "Young's modulus": {"bar": "missed, with an error in a change of 21% (23% among films), against a bar of 11% and 64% for predicting no change", "least_change_taken_as_resolved": "26%"}, "refractive index": {"bar": "missed, with an error in a change of 4.1% among films, against a bar of 3.5% and 19% for predicting no change", "least_change_taken_as_resolved": "7%"}, "dielectric constant κ": {"bar": "missed, with an error in a change of 37% (45% among films), against a bar of 15% and 90% for predicting no change", "least_change_taken_as_resolved": "45%"}, "Tauc gap": {"bar": "missed, with an error in a change of 23%, against a bar of 9% and 39% for predicting no change", "least_change_taken_as_resolved": "26%"}, "mean bond length": {"bar": "missed, with an error in a change of 2.7% among films, against a bar of 2% and 22% for predicting no change", "least_change_taken_as_resolved": "4%"}, "mean coordination number": {"bar": "missed, with an error in a change of 13% (15% among films), against a bar of 10% and 69% for predicting no change", "least_change_taken_as_resolved": "17%"}}}, "atoms_in_the_cell": {"Al": 19, "N": 11, "O": 52, "Si": 20}, "density_g_per_cm3": 2.681, "youngs_modulus_gpa": 128.086, "mean_coordination": 4.282, "mean_bond_length_angstrom": 1.749, "formation_energy_ev_per_atom": -2.665, "bulk_modulus_gpa": 84.329, "shear_modulus_gpa": 51.364, "failures": [], "structure_from_the_learned_potential": {"cubic_cell_side_angstrom": 10.864, "positions_angstrom": {"Al": [[6.264, 4.61, 8.198], [8.208, 8.461, 5.421], [6.95, 8.615, 0.562], [6.617, 0.189, 4.092], [2.018, 9.59, 0.262], [2.577, 8.737, 3.286], [1.283, 5.007, 7.949], [7.339, 10.407, 9.405], [6.368, 5.967, 1.527], [10.328, 0.415, 9.619], [5.072, 10.78, 0.988], [7.845, 2.3, 8.726], [8.577, 7.126, 1.888], [2.397, 10.554, 8.223], [5.885, 1.229, 6.639], [3.795, 5.973, 7.961], [5.919, 7.88, 3.975], [3.237, 1.503, 10.576], [2.357, 3.418, 3.798]], "N": [[4.643, 6.47, 0.962], [0.757, 3.417, 8.776], [8.009, 8.467, 7.259], [2.083, 6.593, 8.461], [2.445, 8.376, 1.45], [2.991, 1.319, 8.818], [7.223, 6.113, 8.533], [6.91, 10.733, 0.345], [7.692, 6.585, 0.328], [9.406, 2.016, 9.584], [2.753, 9.105, 7.09]], "O": [[8.838, 8.852, 1.05], [3.344, 10.772, 0.416], [5.065, 7.662, 7.823], [0.101, 8.586, 7.747], [4.321, 8.184, 3.08], [3.335, 1.991, 3.818], [7.465, 3.356, 7.337], [6.753, 8.736, 9.499], [7.728, 5.442, 2.634], [0.14, 3.953, 0.432], [6.816, 7.735, 2.298], [2.819, 4.518, 10.751], [10.789, 9.644, 2.696], [6.844, 0.801, 8.207], [7.443, 2.462, 0.948], [5.092, 0.45, 5.212], [9.466, 7.35, 9.353], [5.292, 5.162, 6.783], [4.771, 5.231, 9.293], [0.222, 5.103, 6.61], [0.834, 3.559, 4.53], [5.14, 8.988, 0.745], [5.12, 0.225, 2.795], [5.521, 4.286, 0.788], [9.558, 5.218, 4.556], [7.271, 1.515, 5.538], [5.268, 6.045, 4.093], [7.125, 9.412, 4.391], [0.293, 10.196, 0.105], [2.019, 9.234, 9.397], [9.837, 8.731, 5.016], [2.972, 4.383, 7.582], [9.539, 2.979, 5.817], [9.965, 7.182, 2.849], [2.169, 4.223, 2.311], [0.673, 0.606, 8.272], [7.685, 0.85, 2.936], [6.533, 3.25, 9.519], [3.552, 4.162, 5.127], [1.965, 2.184, 0.613], [9.405, 0.58, 1.087], [9.124, 10.052, 9.074], [7.26, 4.128, 4.868], [2.819, 10.3, 3.987], [5.106, 8.588, 5.436], [4.924, 1.801, 0.284], [3.526, 6.656, 6.111], [4.812, 2.538, 6.918], [9.226, 4.703, 9.614], [7.52, 6.91, 4.817], [1.338, 7.929, 4.147], [2.097, 2.253, 6.59]], "Si": [[9.425, 8.551, 8.264], [4.269, 5.195, 10.863], [7.945, 2.994, 5.786], [8.424, 6.131, 9.736], [1.71, 3.747, 0.866], [4.533, 5.527, 5.374], [7.841, 0.923, 1.366], [8.007, 5.451, 4.236], [6.112, 2.898, 0.195], [3.414, 3.207, 6.557], [10.303, 3.485, 9.868], [10.703, 8.302, 3.742], [6.732, 7.682, 8.174], [4.059, 7.942, 1.457], [1.563, 2.06, 8.178], [10.554, 4.236, 5.379], [3.94, 0.533, 3.954], [1.656, 8.152, 8.128], [4.06, 8.217, 6.521], [10.021, 9.951, 1.335]]}}, "structure_relaxed_by_dft": {"cubic_cell_side_angstrom": 10.847, "positions_angstrom": {"Al": [[6.25, 4.597, 8.175], [8.194, 8.45, 5.405], [6.949, 8.598, 0.564], [6.598, 0.199, 4.105], [2.009, 9.577, 0.265], [2.573, 8.714, 3.278], [1.278, 5.002, 7.953], [7.332, 10.389, 9.398], [6.358, 5.954, 1.518], [10.325, 0.403, 9.581], [5.065, 10.768, 0.995], [7.837, 2.298, 8.707], [8.571, 7.103, 1.876], [2.397, 10.538, 8.205], [5.859, 1.222, 6.645], [3.794, 5.97, 7.941], [5.915, 7.876, 3.958], [3.233, 1.502, 10.564], [2.356, 3.43, 3.793]], "N": [[4.633, 6.459, 0.954], [0.759, 3.402, 8.769], [7.991, 8.461, 7.242], [2.087, 6.584, 8.462], [2.435, 8.353, 1.446], [2.989, 1.316, 8.804], [7.218, 6.1, 8.499], [6.914, 10.718, 0.361], [7.681, 6.576, 0.319], [9.391, 1.996, 9.576], [2.757, 9.096, 7.083]], "O": [[8.833, 8.84, 1.055], [3.339, 10.754, 0.418], [5.05, 7.647, 7.813], [0.105, 8.58, 7.729], [4.316, 8.177, 3.073], [3.317, 1.994, 3.82], [7.454, 3.352, 7.319], [6.742, 8.718, 9.492], [7.71, 5.434, 2.629], [0.139, 3.954, 0.438], [6.809, 7.725, 2.291], [2.82, 4.489, 10.718], [10.8, 9.605, 2.691], [6.829, 0.79, 8.196], [7.44, 2.469, 0.949], [5.065, 0.447, 5.219], [9.454, 7.335, 9.33], [5.279, 5.165, 6.767], [4.766, 5.218, 9.269], [0.202, 5.101, 6.627], [0.839, 3.596, 4.524], [5.139, 8.98, 0.742], [5.102, 0.224, 2.799], [5.517, 4.284, 0.785], [9.524, 5.223, 4.569], [7.249, 1.497, 5.541], [5.26, 6.04, 4.068], [7.118, 9.402, 4.368], [0.289, 10.196, 0.102], [2.017, 9.227, 9.386], [9.826, 8.693, 5.0], [2.959, 4.388, 7.562], [9.524, 2.97, 5.797], [9.961, 7.148, 2.832], [2.186, 4.236, 2.302], [0.683, 0.593, 8.241], [7.647, 0.891, 2.955], [6.521, 3.243, 9.497], [3.55, 4.162, 5.108], [1.958, 2.172, 0.629], [9.404, 0.589, 1.149], [9.11, 10.027, 9.065], [7.23, 4.107, 4.849], [2.797, 10.276, 3.985], [5.117, 8.576, 5.432], [4.922, 1.793, 0.29], [3.514, 6.652, 6.091], [4.809, 2.552, 6.909], [9.204, 4.683, 9.597], [7.492, 6.902, 4.813], [1.353, 7.874, 4.139], [2.092, 2.255, 6.57]], "Si": [[9.411, 8.537, 8.241], [4.26, 5.187, 10.837], [7.929, 2.979, 5.768], [8.409, 6.115, 9.71], [1.707, 3.74, 0.867], [4.527, 5.526, 5.353], [7.836, 0.935, 1.387], [7.976, 5.44, 4.231], [6.108, 2.895, 0.193], [3.406, 3.214, 6.54], [10.284, 3.467, 9.858], [10.702, 8.262, 3.733], [6.722, 7.67, 8.159], [4.053, 7.933, 1.447], [1.565, 2.056, 8.158], [10.53, 4.243, 5.383], [3.918, 0.532, 3.954], [1.659, 8.142, 8.119], [4.054, 8.21, 6.505], [10.016, 9.94, 1.342]]}}, "run_times": ["melt and quench on the learned potential PET-MAD-S 1.6 (with VASP's single points, to correct its pressure), 6 runs (97 to 102 atoms): 5,335 to 7,979 s each on 4 vCPUs (AMD EPYC).", "r²SCAN+rVV10 relaxation in VASP, 6 runs (97 to 102 atoms): 202 to 482 s each on 16 vCPUs (AMD EPYC, Intel Xeon).", "r²SCAN response to a field in VASP, 4 runs (97 to 102 atoms): 659 to 1,194 s each on 16 vCPUs (AMD EPYC).", "r²SCAN+rVV10 force constants in VASP, 4 runs (97 to 102 atoms): 360 to 800 s each on 16 vCPUs (AMD EPYC, Intel Xeon).", "r²SCAN+rVV10 elastic constants in VASP, 6 runs (97 to 102 atoms): 578 to 1,624 s each on 16 vCPUs (AMD EPYC, Intel Xeon).", "HSE06 levels in VASP, 4 runs (97 to 102 atoms): 79 to 144 s each on 16 vCPUs (AMD EPYC, Intel Xeon).", "r²SCAN optical spectrum in VASP, 4 runs (97 to 102 atoms): 404 to 691 s each on 16 vCPUs (AMD EPYC)."]}